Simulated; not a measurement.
{"series": "β-Hydride elimination from iPr in Hf(iPr)Z3, in the gas", "what_changes": "the ligand Z, which stays", "about": "These values are gathered from the members' own records, and the series may have further members that aren't given here. A pair of members is compared in the methods that have both. The methods disagree on it if two put it in opposite orders, each by more than any stated margin, and it's otherwise too close to tell if one is within that margin. Signs are counted likewise. A percentage is null where the mean size is within the margin. Agreement between methods doesn't show that they're right.", "quantities": [{"quantity": "the reaction's enthalpy at 298 K, in kJ/mol", "methods_and_checks": ["Single points, in Gaussian bases, on PBE0-D3(BJ) structures, with shared vibrational and spin–orbit terms. CCSD(T) is in a triple-zeta basis, with MP2's correction to quadruple zeta. A member may never have been made. The check that follows covers only the members that are marked as within it. On 16 measured enthalpies of reductive elimination (of H2, CH4, SiH4 or a halogen, mostly from groups 13 and 14), ωB97M-V is off by a mean of 11 kJ/mol (3.7%), and passes the marks that were set beforehand."], "members": [{"member": "Hf(iPr)4 (Z = iPr, isopropyl)", "ωB97M-V": 108.2, "PBE0-D3(BJ)": 118.9, "r²SCAN-D4": 110.4, "ωB97M(2)": 111.5, "CCSD(T)": 109.0}, {"member": "Hf(iPr)Cl3 (Z = Cl)", "ωB97M-V": 119.8, "PBE0-D3(BJ)": 134.8, "r²SCAN-D4": 129.7, "ωB97M(2)": 126.8, "CCSD(T)": 120.9}, {"member": "Hf(iPr)(NMe2)3 (Z = NMe2, dimethylamido)", "ωB97M-V": 96.4, "PBE0-D3(BJ)": 108.7, "r²SCAN-D4": 100.3, "ωB97M(2)": 100.0, "CCSD(T)": 96.4}, {"member": "Hf(iPr)(OMe)3 (Z = OMe, methoxo)", "ωB97M-V": 96.9, "PBE0-D3(BJ)": 110.1, "r²SCAN-D4": 104.9, "ωB97M(2)": 101.5, "CCSD(T)": 97.9}], "agreement": {"margin": 4.0, "all methods": {"on_each_member's_sign": {"agree": 4, "disagree": 0}, "on_each_pair's_order": {"agree": 5, "disagree": 0, "too_close_to_tell": 1}}, "PBE0-D3(BJ) against ωB97M-V": {"on_each_member's_sign": {"agree": 4, "disagree": 0}, "on_each_pair's_order": {"agree": 5, "disagree": 0, "too_close_to_tell": 1}, "mean_difference": 12.8, "mean_absolute_difference_as_percent_of_the_mean_size": 12.2, "mean_absolute_difference_in_changes_between_members_as_percent_of_their_mean_size": 16.9}, "r²SCAN-D4 against ωB97M-V": {"on_each_member's_sign": {"agree": 4, "disagree": 0}, "on_each_pair's_order": {"agree": 5, "disagree": 0, "too_close_to_tell": 1}, "mean_difference": 6.0, "mean_absolute_difference_as_percent_of_the_mean_size": 5.7, "mean_absolute_difference_in_changes_between_members_as_percent_of_their_mean_size": 33.4}, "ωB97M(2) against ωB97M-V": {"on_each_member's_sign": {"agree": 4, "disagree": 0}, "on_each_pair's_order": {"agree": 5, "disagree": 0, "too_close_to_tell": 1}, "mean_difference": 4.62, "mean_absolute_difference_as_percent_of_the_mean_size": 4.4, "mean_absolute_difference_in_changes_between_members_as_percent_of_their_mean_size": 14.8}, "CCSD(T) against ωB97M-V": {"on_each_member's_sign": {"agree": 4, "disagree": 0}, "on_each_pair's_order": {"agree": 5, "disagree": 0, "too_close_to_tell": 1}, "mean_difference": 0.725, "mean_absolute_difference_as_percent_of_the_mean_size": 0.7, "mean_absolute_difference_in_changes_between_members_as_percent_of_their_mean_size": 4.3}}}, {"quantity": "the saddle point's enthalpy over the separate reactants at 298 K, in kJ/mol", "methods_and_checks": ["Single points, in Gaussian bases, on PBE0-D3(BJ) structures, with shared vibrational and spin–orbit terms. CCSD(T) is in a triple-zeta basis, with MP2's correction to quadruple zeta. A member may never have been made. The check that follows covers only the members that are marked as within it. A check on 9 measured activation energies (of β-hydride elimination from alkyls of B, Al and Ga, and of the decay of SiH4, Si2H6 and GeH4) missed its marks, as only 5 gave a saddle in PBE0. With ωB97M-V added for such saddles, 9 of the same cases give one, and ωB97M-V is off by a mean of 10 kJ/mol (6.3%), and most on Si2H6, whose saddle lies under its products. Its changes between like molecules are 83% off, and too few are clear for a verdict."], "members": [{"member": "Hf(iPr)4 (Z = iPr, isopropyl)", "note": "In enthalpy the saddle lies below the separate products, so parting those takes more than this barrier.", "ωB97M-V": 107.9, "PBE0-D3(BJ)": 112.9, "r²SCAN-D4": 104.2, "ωB97M(2)": 108.0, "CCSD(T)": 108.0}, {"member": "Hf(iPr)Cl3 (Z = Cl)", "ωB97M-V": 125.1, "PBE0-D3(BJ)": 126.5, "r²SCAN-D4": 122.9, "ωB97M(2)": 127.6, "CCSD(T)": 128.3}, {"member": "Hf(iPr)(NMe2)3 (Z = NMe2, dimethylamido)", "ωB97M-V": 135.6, "PBE0-D3(BJ)": 136.2, "r²SCAN-D4": 127.0, "ωB97M(2)": 136.8, "CCSD(T)": 137.6}, {"member": "Hf(iPr)(OMe)3 (Z = OMe, methoxo)", "ωB97M-V": 146.0, "PBE0-D3(BJ)": 144.4, "r²SCAN-D4": 135.7, "ωB97M(2)": 148.4, "CCSD(T)": 149.0}], "agreement": {"margin": 4.0, "all methods": {"on_each_member's_sign": {"agree": 4, "disagree": 0}, "on_each_pair's_order": {"agree": 6, "disagree": 0}}, "PBE0-D3(BJ) against ωB97M-V": {"on_each_member's_sign": {"agree": 4, "disagree": 0}, "on_each_pair's_order": {"agree": 6, "disagree": 0}, "mean_difference": 1.35, "mean_absolute_difference_as_percent_of_the_mean_size": 1.7, "mean_absolute_difference_in_changes_between_members_as_percent_of_their_mean_size": 16.5}, "r²SCAN-D4 against ωB97M-V": {"on_each_member's_sign": {"agree": 4, "disagree": 0}, "on_each_pair's_order": {"agree": 6, "disagree": 0}, "mean_difference": -6.2, "mean_absolute_difference_as_percent_of_the_mean_size": 4.8, "mean_absolute_difference_in_changes_between_members_as_percent_of_their_mean_size": 23.4}, "ωB97M(2) against ωB97M-V": {"on_each_member's_sign": {"agree": 4, "disagree": 0}, "on_each_pair's_order": {"agree": 6, "disagree": 0}, "mean_difference": 1.55, "mean_absolute_difference_as_percent_of_the_mean_size": 1.2, "mean_absolute_difference_in_changes_between_members_as_percent_of_their_mean_size": 6.7}, "CCSD(T) against ωB97M-V": {"on_each_member's_sign": {"agree": 4, "disagree": 0}, "on_each_pair's_order": {"agree": 6, "disagree": 0}, "mean_difference": 2.08, "mean_absolute_difference_as_percent_of_the_mean_size": 1.6, "mean_absolute_difference_in_changes_between_members_as_percent_of_their_mean_size": 8.3}}}]}